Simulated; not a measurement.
{"formula": "Mn3Pd2Pt3", "space_group": "Cmmm", "property": "magnetocrystalline anisotropy and orbital moments", "method": {"name": "r²SCAN with spin–orbit coupling, in the projected form, by second variation, summed by tetrahedra", "program": "dft", "known_error": "On 20 ferromagnetic metals in our tests, given their measured structures and orders, it had the measured easy direction for 16 and the anisotropy constant within a factor of two for 10, but another order can reverse its sign. r²SCAN has no unique form for spins that can tilt. On 60 random magnets with small cells, in the DFT code but with smearing, older PAW data and coarser k-meshes, the spin–orbit part in its multicollinear form, which we trust less, differed from the projected form's by a median of 21%, and had the other sign for 6. In the projected form, second variation came within 10% of self-consistent runs for 56 of the 58 of those that had both."}, "notes": ["The anisotropy field is 2K/M, the magnetic hardness is √(K/μ₀M²), and the bound on the energy product is for a coercivity as large as that field.", "The anisotropy is for 0 K, and includes the dipolar energy. We haven't tested the orbital moments against measurements.", "The remaining notes are on the crystal's structure and ground state.", "r²SCAN can give a metal moments that are too large, or that the real one lacks, and can choose the wrong order.", "r²SCAN's large moments on Mn made several metals' volumes over 5% too large in our tests."], "caution": "Some of these results are doubtful; see the notes after them.", "values": {"anisotropy_constant_MJ_per_m3": 0.92, "anisotropy_energy_meV_per_magnetic_atom": 0.23, "easy_axis": "a", "hard_axis": "b", "direction_is_clear_of_the_k_point_error": true, "anisotropy_field_T": 5.7, "magnetic_hardness_parameter": 2.66, "bound_on_the_energy_product_kJ_per_m3": 32, "spin_magnetisation_T": 0.4, "orbital_moments_μB": {"spins along a": {"Mn1": 0.015, "Mn2": 0.021, "Pt1": 0.016, "Pt2": -0.007}, "spins along c": {"Mn1": 0.028, "Mn2": 0.019, "Pt1": -0.019, "Pt2": 0.007}}}, "structure": {"cell": {"a": 7.579, "b": 7.897, "c": 3.969}, "sites": [["Mn", "2a", 0, 0, 0], ["Mn", "4j", 0, 0.2642, 0.5], ["Pd", "4h", 0.2343, 0, 0.5], ["Pt", "2b", 0.5, 0, 0], ["Pt", "4e", 0.25, 0.25, 0]], "relaxed_in": "r²SCAN", "starting_structure": "a calculated one from the Open Quantum Materials Database"}, "ground_state": {"method": "r²SCAN", "program": "dft", "energy_above_hull_meV_per_atom": 14, "magnetic_order": "ferrimagnetic"}, "notes_on_the_results": {"notes": ["In the calculated order, spins are opposed in all of the Mn1–Mn2 pairs at 2.88 Å and in none of the Mn2–Mn2 pairs at 3.72 Å. An element's sites are numbered as they come in the structure. The real crystal's pattern can be another.", "Spin–orbit coupling is added to the collinear state by second variation. In r²SCAN the spin moments within atomic spheres are Mn1 −4.12, Mn2 4.08, Pt1 0.11 μB.", "The easiest direction is a. Spins along c cost 0.227 meV per magnetic atom more, and along b, the hardest, 0.458. The barrier between the first two is K = 0.92 MJ/m³, to within about 0.17 from the k-points and how they are summed.", "In meV per magnetic atom, the energy along c less that along a is made of +0.261 from spin–orbit coupling in second variation with smearing, −0.083 from removing the smearing and +0.049 from the dipolar fields between the atoms (without a sample's shape). Half the change in each element's spin–orbit energy is Mn −0.110, Pd −0.286, Pt +0.667. That splits what two elements cause together equally between them, and would add up to the first part if second order were exact.", "Orbital moments are means over a site's atoms, projected on orthogonalised (Löwdin) atomic orbitals, in second variation, and positive where parallel to the atom's spin.", "The elements' parts nearly cancel, so second variation may be far off a self-consistent result.", "The dipolar part is summed over the spin density of the run without spin–orbit coupling. It leaves out each atom's field on itself, taking an atom to be all the points that lie nearest to it.", "In its projected form, r²SCAN sees the spin density only along the direction that is being tested, so a tilt of the spins away from that direction has no exchange field.", "The finest k-mesh has 11,664 points. The directions' energies are summed on it by tetrahedra, which have no smearing but converge more slowly with the k-mesh. The density, the spin and orbital moments and the elements' shares have a Gaussian smearing of 0.1 eV. The PAW data and the cutoff, of 627 eV, are the defaults of the DFT code."]}, "run_times": {"this_property": ["r²SCAN single point (8 atoms, 432 k-points, spin-polarised): 18 s on 8 vCPUs (Intel Xeon).", "NumPy and SciPy, dipolar sum over the spin density: 3 s on 8 vCPUs (Intel Xeon).", "r²SCAN single point with force-theorem magnetic anisotropy, continued from the converged state, 2 runs (8 atoms, 432 k-points, spin-polarised): 2.6 min (3,456-point k-mesh for the non-self-consistent bands) and 5.4 min (11,664-point k-mesh for the non-self-consistent bands) on 8 vCPUs (Intel Xeon).", "Together these used 67 vCPU-minutes."]}}